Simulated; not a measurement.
{"material": "amorphous ScYO₃ on monolayer WSe₂", "family": "amorphous insulators on monolayer channels", "design": {"channel": "WSe2", "host": "Sc", "guest": "Y", "share": 0.5, "nitrogen": 0}, "what": "one periodic stack of amorphous ScYO₃ and monolayer WSe₂, with two interfaces", "formula": "Sc24W12Y24H8O76Se24", "method": "A stack is periodic, with one perfect trigonal prismatic sheet of 12 formula units between the two faces of a film of the insulator. The film was melted and quenched alone by the learned potential PET-MAD, with every mass set to 25 u, and four hydrogens on each face, which extra anions balance (two H₂O in an oxide). Restraints kept it within 21 Å, the anions apart, and each hydrogen on an anion near its face. That potential, with D3's dispersion, laid the sheet on the film and set the stack's height. Then r²SCAN+rVV10 relaxed its atoms for up to about eight steps at Γ, and r²SCAN at one other k-point lined up the sheet and the film's middle by the potentials at their atoms. The insulator's edges are medians over 6 cells of the glass alone, which PET-MAD quenched and r²SCAN relaxed. They are from PBE0 with 1/ε∞ of exact exchange, in one snapshot of PET-MAD's zero-point and 300 K vibrations. The sheet is cut from the 2H crystal, as r²SCAN+rVV10 relaxes that. Its edges are the free sheet's in HSE06, each moved as spin–orbit coupling moves r²SCAN's. The code is our DFT code, but for the crystal, the spin–orbit shifts and the glass's ε∞, which are VASP's.", "check_against_measurements": {"summary": "This method failed its check, against 20 barriers for holes by photoemission on MoS₂ and WS₂ of one or more layers. A change of insulator was 1.31 eV off (root mean square), where 0.5 was allowed and predicting no change gives 1.28. The values were 1.0 eV off, and the worst, one each of TiO₂ and ZnO, 2.5 eV. Three changes of channel on silica were 0.95 eV off, against 0.57. Six conduction edges by internal photoemission were from 0.4 eV too low to 1.4 eV too high. These figures are from before hydrogen was tethered to the anions in the melt. The channel's gap, which the barrier for electrons subtracts, is unchecked, as are the density, the permittivity and the bonds.", "properties": {}}, "caveats": ["The barriers rest on the dipoles of the film's faces, which the potential and the assumed amount of hydrogen set, and the standard errors leave that out. The potential feels no long-range field, and nothing keeps a film unpolarised. So a stack's barriers are for the film's middle, between faces whose own can differ by 2 eV. An insulator that is grown on a sheet may meet it quite differently, and its screening of the sheet's gap isn't included.", "A stack has a gap if r²SCAN gives it over 0.3 eV at its one k-point. The others are averaged in, and the mean is unsound if they are the majority.", "By our own rule, a cell is partly crystallised if its cations' strongest Bragg peak is over half a perfect crystal's. Glassy ones have 0.15 to 0.4 of it, and some lie between.", "The hybrid's gaps of these glasses can miss those of real films by about 2 eV either way. Silica's is 9.9 eV against a measured 8.9 (Afanas'ev and Stesmans, 2000).", "The quick quench leaves defects in some films, such as molecules of water, or silicon with under four anions."], "this_stack": {"electron_barrier_ev": 2.876, "hole_barrier_ev": 1.24, "r2scan_gap_at_one_k_point_ev": 2.006}, "mean_of_all_stacks": {"electron_barrier_ev": 2.62, "hole_barrier_ev": 1.496, "percent_with_a_gap": 100.0}, "partly_crystallised": false, "strongest_bragg_peak_of_the_cations": 0.294, "closest_pair_across_without_hydrogen": {"atoms": "Se–Y", "angstrom": 3.18}, "hydrogens_on_no_anion": 0, "oxygens_with_two_or_more_hydrogens": 0, "quench_ps": 14.1, "structure_from_learned_potential": {"lattice_angstrom": [[11.424, 0.0, 0.0], [-5.712, 9.894, 0.0], [0.0, 0.0, 25.042]], "sites_fractional": [["W", 0.1717, 0.6808, 0.0629], ["Se", 0.8379, 0.3467, 0.9955], ["Se", 0.8361, 0.3471, 0.1291], ["W", 0.3373, 0.0145, 0.0623], ["Se", 0.0031, 0.681, 0.9977], ["Se", 0.0029, 0.6814, 0.1278], ["W", 0.1697, 0.1798, 0.0629], ["Se", 0.8378, 0.8486, 0.9954], ["Se", 0.8347, 0.8463, 0.1276], ["W", 0.3367, 0.5144, 0.0628], ["Se", 0.0035, 0.181, 0.9972], ["Se", 0.003, 0.1801, 0.1292], ["W", 0.504, 0.848, 0.0625], ["Se", 0.17, 0.5138, 0.9965], ["Se", 0.1706, 0.5145, 0.1294], ["W", 0.504, 0.3475, 0.0612], ["Se", 0.1706, 0.0147, 0.9959], ["Se", 0.1711, 0.0141, 0.1291], ["W", 0.6698, 0.681, 0.0613], ["Se", 0.3352, 0.3466, 0.996], ["Se", 0.3382, 0.3469, 0.1286], ["W", 0.8359, 0.0141, 0.0624], ["Se", 0.5027, 0.6809, 0.9962], ["Se", 0.5043, 0.6813, 0.1286], ["W", 0.6712, 0.1812, 0.062], ["Se", 0.3369, 0.8473, 0.9962], ["Se", 0.3378, 0.8485, 0.1292], ["W", 0.8357, 0.5118, 0.062], ["Se", 0.5038, 0.1802, 0.9953], ["Se", 0.5047, 0.1823, 0.1278], ["W", 0.0038, 0.8497, 0.0623], ["Se", 0.6706, 0.5139, 0.9949], ["Se", 0.6703, 0.5147, 0.1267], ["W", 0.0033, 0.3478, 0.063], ["Se", 0.6702, 0.0138, 0.9956], ["Se", 0.67, 0.0146, 0.1289], ["O", 0.8164, 0.6489, 0.328], ["O", 0.544, 0.5085, 0.6584], ["O", 0.0883, 0.8507, 0.69], ["O", 0.4802, 0.6768, 0.5101], ["Y", 0.4975, 0.2123, 0.408], ["Sc", 0.2572, 0.1875, 0.4847], ["O", 0.4636, 0.4888, 0.7701], ["O", 0.0808, 0.4519, 0.5679], ["Sc", 0.2637, 0.7001, 0.8369], ["O", 0.7313, 0.091, 0.4381], ["Sc", 0.3974, 0.9567, 0.2937], ["Y", 0.2802, 0.3713, 0.8246], ["Sc", 0.6118, 0.506, 0.3261], ["Y", 0.9504, 0.6887, 0.8213], ["Y", 0.032, 0.6271, 0.547], ["O", 0.5593, 0.8161, 0.4046], ["Y", 0.9483, 0.1422, 0.7965], ["O", 0.8224, 0.1002, 0.5566], ["Sc", 0.936, 0.645, 0.6692], ["O", 0.985, 0.577, 0.2518], ["O", 0.7973, 0.8039, 0.5351], ["O", 0.1236, 0.6752, 0.7813], ["Y", 0.2927, 0.3577, 0.3581], ["O", 0.1247, 0.7336, 0.8811], ["Y", 0.8051, 0.8152, 0.3784], ["Y", 0.9972, 0.4368, 0.3089], ["O", 0.6487, 0.5834, 0.4124], ["O", 0.825, 0.5657, 0.6017], ["O", 0.6993, 0.0555, 0.6957], ["O", 0.9691, 0.7718, 0.4363], ["Sc", 0.5731, 0.6668, 0.8162], ["O", 0.8162, 0.6116, 0.7346], ["O", 0.7639, 0.9508, 0.7931], ["Sc", 0.6382, 0.989, 0.3657], ["O", 0.2843, 0.1627, 0.6765], ["O", 0.4853, 0.0431, 0.3639], ["Y", 0.3974, 0.6805, 0.344], ["Y", 0.8403, 0.8305, 0.7443], ["O", 0.2563, 0.399, 0.6435], ["O", 0.3747, 0.9765, 0.6258], ["O", 0.6051, 0.2968, 0.7202], ["Sc", 0.1031, 0.4808, 0.6469], ["O", 0.3945, 0.3315, 0.4365], ["O", 0.4183, 0.0844, 0.2403], ["Y", 0.1476, 0.9753, 0.6142], ["O", 0.4508, 0.5316, 0.8755], ["O", 0.9555, 0.4821, 0.6975], ["O", 0.1921, 0.5094, 0.8345], ["O", 0.4721, 0.5505, 0.3184], ["O", 0.9639, 0.9468, 0.2443], ["O", 0.2556, 0.1635, 0.8074], ["O", 0.2023, 0.6356, 0.4958], ["O", 0.3398, 0.9923, 0.74], ["O", 0.6001, 0.2331, 0.5005], ["Sc", 0.444, 0.1313, 0.6844], ["Sc", 0.2863, 0.5465, 0.5443], ["Y", 0.4003, 0.252, 0.2509], ["O", 0.0591, 0.1058, 0.4905], ["O", 0.6086, 0.4385, 0.249], ["O", 0.3477, 0.6512, 0.6103], ["Y", 0.2428, 0.7832, 0.7038], ["Y", 0.8335, 0.5557, 0.4174], ["Sc", 0.4919, 0.5271, 0.4658], ["Y", 0.4007, 0.7899, 0.4641], ["Sc", 0.1436, 0.5225, 0.4223], ["O", 0.6386, 0.8499, 0.6027], ["O", 0.2144, 0.2252, 0.2837], ["O", 0.993, 0.5287, 0.3827], ["Sc", 0.5922, 0.8999, 0.751], ["Sc", 0.9353, 0.126, 0.4265], ["O", 0.5673, 0.4803, 0.5418], ["O", 0.4565, 0.7765, 0.8117], ["O", 0.8475, 0.4755, 0.4989], ["O", 0.0564, 0.1058, 0.6114], ["O", 0.0724, 0.8381, 0.547], ["O", 0.4473, 0.8156, 0.6921], ["O", 0.9876, 0.3176, 0.4593], ["O", 0.4674, 0.3078, 0.3352], ["O", 0.7505, 0.6833, 0.8244], ["O", 0.4901, 0.9357, 0.5323], ["O", 0.3344, 0.5369, 0.4238], ["Y", 0.1672, 0.8737, 0.3921], ["Y", 0.791, 0.2743, 0.7069], ["Sc", 0.7855, 0.2775, 0.4631], ["O", 0.8236, 0.0087, 0.3485], ["O", 0.3097, 0.1378, 0.555], ["O", 0.8896, 0.2947, 0.7818], ["O", 0.5109, 0.8698, 0.3006], ["Sc", 0.6132, 0.4754, 0.7279], ["Y", 0.8311, 0.0169, 0.6383], ["O", 0.2879, 0.0511, 0.4414], ["Sc", 0.0748, 0.4655, 0.7673], ["Sc", 0.125, 0.229, 0.6826], ["O", 0.0912, 0.1995, 0.3786], ["O", 0.842, 0.8211, 0.6554], ["Y", 0.3917, 0.3386, 0.6021], ["Sc", 0.6858, 0.4044, 0.554], ["O", 0.2765, 0.3649, 0.5315], ["Y", 0.4138, 0.5959, 0.6921], ["O", 0.0039, 0.0536, 0.726], ["Y", 0.0353, 0.2436, 0.551], ["O", 0.5544, 0.2549, 0.6076], ["O", 0.8389, 0.9282, 0.4488], ["Sc", 0.4668, 0.8498, 0.6114], ["Y", 0.6933, 0.918, 0.5122], ["Sc", 0.9653, 0.8899, 0.4964], ["O", 0.9402, 0.2317, 0.2784], ["O", 0.0828, 0.2149, 0.8678], ["O", 0.9693, 0.2642, 0.6579], ["Sc", 0.0226, 0.0955, 0.3086], ["O", 0.2202, 0.5714, 0.7126], ["O", 0.1078, 0.6669, 0.63], ["O", 0.7197, 0.3359, 0.4001], ["O", 0.1971, 0.8472, 0.306], ["O", 0.2644, 0.7406, 0.3974], ["O", 0.0264, 0.883, 0.7971], ["O", 0.017, 0.9217, 0.344], ["O", 0.1886, 0.488, 0.3373], ["Sc", 0.1718, 0.0122, 0.7482], ["Y", 0.6936, 0.6797, 0.6004], ["Sc", 0.4637, 0.0975, 0.5547], ["Y", 0.9955, 0.7826, 0.2775], ["O", 0.6136, 0.7365, 0.7349], ["O", 0.1386, 0.3204, 0.7568], ["H", 0.9367, 0.9587, 0.2094], ["H", 0.8565, 0.1715, 0.2607], ["H", 0.6664, 0.4884, 0.2197], ["H", 0.9893, 0.5635, 0.214], ["H", 0.224, 0.1117, 0.84], ["H", 0.0553, 0.2305, 0.9022], ["H", 0.4506, 0.5569, 0.9121], ["H", 0.1237, 0.7495, 0.9188]]}, "structure_after_r2scan": {"lattice_angstrom": [[11.424, 0.0, 0.0], [-5.712, 9.894, 0.0], [0.0, 0.0, 25.042]], "sites_fractional": [["W", 0.1383, 0.7339, 0.0631], ["Se", 0.8043, 0.4004, 0.9966], ["Se", 0.8036, 0.4001, 0.13], ["W", 0.3031, 0.0665, 0.0631], ["Se", 0.9702, 0.7341, 0.997], ["Se", 0.971, 0.7343, 0.1298], ["W", 0.1375, 0.2332, 0.0632], ["Se", 0.805, 0.9015, 0.9961], ["Se", 0.8029, 0.9005, 0.1289], ["W", 0.3047, 0.5668, 0.0632], ["Se", 0.9707, 0.2342, 0.9967], ["Se", 0.9707, 0.2333, 0.1301], ["W", 0.471, 0.9009, 0.0633], ["Se", 0.1376, 0.5661, 0.9967], ["Se", 0.1388, 0.5673, 0.1295], ["W", 0.4717, 0.4024, 0.0624], ["Se", 0.1375, 0.0674, 0.996], ["Se", 0.1381, 0.0678, 0.1303], ["W", 0.6376, 0.7334, 0.0624], ["Se", 0.3031, 0.3996, 0.9963], ["Se", 0.3048, 0.4001, 0.13], ["W", 0.8033, 0.0676, 0.063], ["Se", 0.4703, 0.7338, 0.9961], ["Se", 0.4718, 0.734, 0.1297], ["W", 0.6378, 0.2333, 0.0632], ["Se", 0.3046, 0.901, 0.9965], ["Se", 0.3042, 0.9006, 0.1302], ["W", 0.803, 0.5667, 0.0632], ["Se", 0.4708, 0.2338, 0.9964], ["Se", 0.4704, 0.235, 0.1287], ["W", 0.9718, 0.9021, 0.0632], ["Se", 0.6384, 0.5675, 0.9954], ["Se", 0.6372, 0.5683, 0.1297], ["W", 0.9708, 0.4003, 0.0634], ["Se", 0.6371, 0.0672, 0.9962], ["Se", 0.637, 0.067, 0.1304], ["O", 0.8292, 0.6337, 0.3278], ["O", 0.5526, 0.4931, 0.6583], ["O", 0.0965, 0.8359, 0.6899], ["O", 0.4867, 0.6599, 0.5096], ["Y", 0.5087, 0.198, 0.409], ["Sc", 0.2669, 0.1736, 0.4844], ["O", 0.4736, 0.4724, 0.7708], ["O", 0.089, 0.4362, 0.568], ["Sc", 0.269, 0.6874, 0.8358], ["O", 0.7419, 0.0761, 0.4379], ["Sc", 0.412, 0.9454, 0.2927], ["Y", 0.2887, 0.3598, 0.8238], ["Sc", 0.6228, 0.4947, 0.3259], ["Y", 0.9533, 0.6707, 0.8203], ["Y", 0.0401, 0.6102, 0.547], ["O", 0.5675, 0.8018, 0.4056], ["Y", 0.9642, 0.1267, 0.7968], ["O", 0.8335, 0.0808, 0.5558], ["Sc", 0.9434, 0.6296, 0.669], ["O", 0.9932, 0.5655, 0.2493], ["O", 0.8042, 0.7831, 0.533], ["O", 0.13, 0.6597, 0.7805], ["Y", 0.3038, 0.3437, 0.3579], ["O", 0.126, 0.7123, 0.8821], ["Y", 0.8164, 0.8011, 0.3779], ["Y", 0.0098, 0.4256, 0.3076], ["O", 0.658, 0.5694, 0.4107], ["O", 0.8326, 0.5483, 0.6015], ["O", 0.7046, 0.0381, 0.6938], ["O", 0.9804, 0.7573, 0.4352], ["Sc", 0.5799, 0.6525, 0.8161], ["O", 0.8255, 0.5974, 0.7353], ["O", 0.7746, 0.9395, 0.7916], ["Sc", 0.6481, 0.9747, 0.3664], ["O", 0.2935, 0.1489, 0.6761], ["O", 0.4967, 0.0305, 0.3632], ["Y", 0.4069, 0.6661, 0.3442], ["Y", 0.8473, 0.8152, 0.7439], ["O", 0.2646, 0.385, 0.6423], ["O", 0.3827, 0.9611, 0.6261], ["O", 0.615, 0.2821, 0.7199], ["Sc", 0.1099, 0.464, 0.6471], ["O", 0.4052, 0.3168, 0.4361], ["O", 0.44, 0.0772, 0.2383], ["Y", 0.1588, 0.9599, 0.6135], ["O", 0.4563, 0.5213, 0.877], ["O", 0.9624, 0.4651, 0.6978], ["O", 0.2004, 0.4965, 0.8346], ["O", 0.4806, 0.5351, 0.3166], ["O", 0.9657, 0.9263, 0.2437], ["O", 0.2401, 0.1423, 0.8094], ["O", 0.2099, 0.6168, 0.4951], ["O", 0.3473, 0.9783, 0.74], ["O", 0.6097, 0.2171, 0.5003], ["Sc", 0.4534, 0.1171, 0.6842], ["Sc", 0.2946, 0.5307, 0.545], ["Y", 0.4171, 0.2411, 0.2529], ["O", 0.0687, 0.0906, 0.49], ["O", 0.6214, 0.4334, 0.2457], ["O", 0.357, 0.6387, 0.6103], ["Y", 0.2514, 0.7685, 0.7029], ["Y", 0.8437, 0.5408, 0.4168], ["Sc", 0.5004, 0.5116, 0.4656], ["Y", 0.4073, 0.7747, 0.4647], ["Sc", 0.1521, 0.505, 0.4223], ["O", 0.6486, 0.8327, 0.6019], ["O", 0.2267, 0.2084, 0.2831], ["O", 0.0022, 0.5119, 0.3819], ["Sc", 0.6003, 0.8861, 0.751], ["Sc", 0.9465, 0.112, 0.4265], ["O", 0.5751, 0.4642, 0.5411], ["O", 0.4636, 0.7636, 0.8126], ["O", 0.8566, 0.4603, 0.4985], ["O", 0.0663, 0.0897, 0.6109], ["O", 0.0821, 0.8223, 0.5467], ["O", 0.456, 0.8001, 0.6926], ["O", 0.9988, 0.3037, 0.4588], ["O", 0.4806, 0.2961, 0.336], ["O", 0.7573, 0.6696, 0.8249], ["O", 0.4999, 0.92, 0.5327], ["O", 0.3432, 0.5196, 0.4222], ["Y", 0.1789, 0.8603, 0.3912], ["Y", 0.7997, 0.2563, 0.707], ["Sc", 0.7962, 0.2631, 0.463], ["O", 0.8337, 0.9946, 0.3479], ["O", 0.3194, 0.1229, 0.5546], ["O", 0.9007, 0.2755, 0.7813], ["O", 0.5219, 0.8558, 0.3004], ["Sc", 0.6226, 0.4606, 0.7278], ["Y", 0.8409, 0.0002, 0.6378], ["O", 0.2986, 0.0359, 0.4415], ["Sc", 0.0827, 0.4502, 0.7668], ["Sc", 0.1346, 0.2138, 0.6818], ["O", 0.1024, 0.1841, 0.3782], ["O", 0.8503, 0.8032, 0.6551], ["Y", 0.4012, 0.3231, 0.6018], ["Sc", 0.6943, 0.3888, 0.5533], ["O", 0.286, 0.3494, 0.5306], ["Y", 0.4224, 0.5815, 0.6911], ["O", 0.0127, 0.0374, 0.7246], ["Y", 0.0452, 0.2276, 0.551], ["O", 0.5629, 0.2397, 0.6073], ["O", 0.8498, 0.9133, 0.4481], ["Sc", 0.4793, 0.8371, 0.612], ["Y", 0.7012, 0.8994, 0.5111], ["Sc", 0.975, 0.874, 0.4958], ["O", 0.9524, 0.2181, 0.2794], ["O", 0.0901, 0.2166, 0.8713], ["O", 0.9774, 0.2474, 0.6575], ["Sc", 0.0335, 0.0811, 0.3083], ["O", 0.2287, 0.5568, 0.7123], ["O", 0.1145, 0.6507, 0.6302], ["O", 0.7301, 0.321, 0.4004], ["O", 0.2112, 0.8377, 0.3043], ["O", 0.2733, 0.7251, 0.3969], ["O", 0.0319, 0.866, 0.7968], ["O", 0.029, 0.9084, 0.3435], ["O", 0.1992, 0.4738, 0.3359], ["Sc", 0.1773, 0.995, 0.7472], ["Y", 0.7021, 0.6633, 0.5996], ["Sc", 0.473, 0.0822, 0.5547], ["Y", 0.0058, 0.7696, 0.2775], ["O", 0.6205, 0.7209, 0.7358], ["O", 0.1491, 0.3072, 0.7556], ["H", 0.9131, 0.9275, 0.2141], ["H", 0.8601, 0.1496, 0.2723], ["H", 0.7037, 0.4457, 0.2301], ["H", 0.0319, 0.5701, 0.2146], ["H", 0.2084, 0.0878, 0.8412], ["H", 0.0634, 0.2699, 0.8924], ["H", 0.4305, 0.5554, 0.9071], ["H", 0.137, 0.7552, 0.9161]]}, "definitions": "The barrier for holes is the channel's valence edge less the insulator's, and that for electrons is the insulator's conduction edge less the channel's. By our own rule, the glass's valence edge passes over one filled level for every 20 anions, which in oxides usually puts it 0.2 to 0.7 eV under the highest, and with nitrogen can put it further. Its conduction edge passes over up to as many empty levels that are spread over fewer than ten atoms.", "run_times": ["r²SCAN and HSE06 on the channel in our DFT code, 2 runs (3 to 12 atoms): 24 to 45 s each on 16 vCPUs (AMD EPYC, Intel Xeon).", "melt, quench and vibrations of the glass with PET-MAD, 6 runs (100 atoms): 1,968 to 2,043 s each on 4 vCPUs (AMD EPYC).", "r²SCAN relaxation of the glass in our DFT code, 6 runs (100 atoms): 74 to 296 s each on 16 vCPUs (AMD EPYC).", "levels of the glass in our DFT code, once with HSE06 and twice with dielectric-dependent PBE0, 6 runs (100 atoms): 212 to 437 s each on 16 vCPUs (AMD EPYC, Intel Xeon).", "melt and quench of the film with PET-MAD, 16 runs (132 atoms): 1,889 to 3,688 s each on 4 vCPUs (AMD EPYC).", "relaxation of the sheet on the film with PET-MAD and D3, 16 runs (168 atoms): 453 to 972 s each on 4 vCPUs (AMD EPYC).", "r²SCAN+rVV10 relaxation of the stack in our DFT code, 16 runs (168 atoms): 81 to 257 s each on 16 vCPUs (AMD EPYC, Intel Xeon)."]}